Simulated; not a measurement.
{"formula": "ScW3B4", "space_group": "Pmm2", "property": "relaxed structure and formation energy", "method": {"name": "r²SCAN", "program": "our DFT code", "known_error": "On alloys and other crystals with few anions or none in our tests, it missed measured formation enthalpies by 0.05 eV per atom and volumes by 1.5% on average. Its competing phases and elements may have used any of our builds. Put on one zero, their energies agreed within 0.13 meV per atom in nine of ten, but about one magnetic run in fifty ended in another state."}, "notes": ["A learned potential took the relaxation's first steps, and DFT finished it. No distortion of lower symmetry was looked for, except any that an order of spins or orbitals brings, so the crystal may be unstable against one.", "The values with spin–orbit coupling rest on a further run, with no atom moved. All the others leave it out. In our tests on six compounds, our DFT code and VASP differed by 0.01 eV per atom on average in the coupling's effect on the formation energy.", "The hull is built from a list of measured and predicted phases of these elements, in the same method. Most of those were relaxed by a learned potential and then loosely by DFT, which in a few left the potential's cell as it was.", "In our tests the cohesive energies of 22 transition metals missed by 0.4 eV per atom on average, and a compound carries its elements' errors in proportion.", "The states at the Fermi level are averaged over about 0.1 eV.", "A label such as W1 counts that element's sites, in the structure's order.", "The formation energy is relative to hcp Sc (ferromagnetic in r²SCAN, unlike the real metal; the moments lower that metal by about 40 meV per Sc atom), bcc W and α-rhombohedral B.", "Our list of phases has no other structure of this formula, so none was compared."], "values": {"formation_energy_eV_per_atom": -0.514, "energy_above_hull_meV_per_atom": 66, "cohesive_energy_eV_per_atom": 7.1, "band_gap_eV": 0.0, "states_at_fermi_level_per_eV_per_atom": 0.21, "unenhanced_sommerfeld_coefficient_mJ_per_K2_per_mol_of_atoms": 0.5, "density_g_per_cm3": 12.33, "volume_Å3_per_atom": 10.77, "magnetic_order": "none", "formation_energy_with_spin_orbit_eV_per_atom": -0.496, "band_gap_with_spin_orbit_eV": 0.0, "states_at_fermi_level_with_spin_orbit_per_eV_per_atom": 0.21, "dimensions_of_bonding": 3, "is_polar": true, "nearest_neighbours_Å": {"B–B": 1.82, "W–B": 2.33, "Sc–B": 2.41}, "neighbours": {"Sc": "7 B (4 at 2.41, 2 at 2.45 and 1 at 2.54 Å), 6 W (4 at 2.93 and 2 at 3.00 Å) and 4 Sc (2 at 3.11 and 2 at 3.22 Å)", "W1": "7 B (4 at 2.35, 2 at 2.39 and 1 at 2.45 Å) and 10 W at 2.83 to 3.22 Å", "W2": "7 B (2 at 2.33, 4 at 2.35 and 1 at 2.45 Å), 8 W (4 at 2.83, 2 at 3.11 and 2 at 3.22 Å) and 2 Sc at 3.00 Å", "W3": "7 B (6 at 2.33 and 1 at 2.78 Å), 6 W (2 at 2.87, 2 at 3.11 and 2 at 3.22 Å) and 4 Sc at 2.93 Å", "B1": "2 B at 1.87 Å (112° apart), 6 W (4 at 2.33 and 2 at 2.39 Å) and 1 Sc at 2.54 Å", "B2": "2 B at 1.82 Å (117° apart), 5 W (4 at 2.35 and 1 at 2.45 Å) and 2 Sc at 2.45 Å", "B3": "2 B at 1.87 Å (112° apart) and 7 W (2 at 2.33, 4 at 2.35 and 1 at 2.45 Å)", "B4": "2 B at 1.82 Å (117° apart), 3 W (2 at 2.33 and 1 at 2.78 Å) and 4 Sc at 2.41 Å"}, "lowest_mixture_of_other_formulas": [{"formula": "Sc2WB6", "space_group": "R-3m", "share_of_atoms": 0.562, "formation_energy_eV_per_atom": -0.853, "structure_is_from": "our own calculations"}, {"formula": "W2B", "space_group": "I4/mcm", "share_of_atoms": 0.375, "formation_energy_eV_per_atom": -0.266, "structure_is_from": "the Materials Project"}, {"formula": "W", "share_of_atoms": 0.062}], "energy_above_that_mixture_meV_per_atom": 66}, "structure": {"cell": {"a": 3.109, "b": 3.224, "c": 8.597}, "sites": [["Sc", "1a", 0, 0, 0], ["W", "1b", 0, 0.5, 0.5005], ["W", "1c", 0.5, 0, 0.7013], ["W", "1d", 0.5, 0.5, 0.2194], ["B", "1a", 0, 0, 0.295], ["B", "1b", 0, 0.5, 0.7855], ["B", "1c", 0.5, 0, 0.4159], ["B", "1d", 0.5, 0.5, 0.8963]], "relaxed_in": "r²SCAN", "before_relaxation": {"source": "a calculated one, made by putting other elements into a structure from the Materials Project or the Crystallography Open Database and relaxing it with the learned potential PET-OMat", "space_group": "Pmm2", "cell": {"a": 3.122, "b": 3.231, "c": 8.663}, "sites": [["Sc", "1a", 0, 0, 0], ["W", "1b", 0, 0.5, 0.4987], ["W", "1c", 0.5, 0, 0.7005], ["W", "1d", 0.5, 0.5, 0.2179], ["B", "1a", 0, 0, 0.2943], ["B", "1b", 0, 0.5, 0.7845], ["B", "1c", 0.5, 0, 0.4148], ["B", "1d", 0.5, 0.5, 0.8947]]}}, "notes_on_the_results": {"notes": ["No lower state came from starting with parallel spins."]}, "run_times": {"relaxation_and_ground_state": ["Our DFT code, r²SCAN single point, 5 runs (8 atoms): from 10 s (378 k-points, light settings) to 21 s (378 k-points, spin-polarised, light settings) on 4 vCPUs (AMD EPYC), summing to 81 s.", "Our DFT code, r²SCAN relaxation, 2 runs (8 atoms): 8 s (432 k-points, 6 steps) and 12 s (968 k-points, 4 steps) on 16 vCPUs (AMD EPYC).", "Our DFT code, r²SCAN single point with band energies (8 atoms, 486 k-points, bands at 438 k-points): 12 s on 16 vCPUs (AMD EPYC).", "Our DFT code, r²SCAN single point with density of states (8 atoms, 200 k-points, 1,600-point k-mesh for the density of states): 21 s on 4 vCPUs (AMD EPYC).", "Our DFT code, r²SCAN+SOC single point with density of states (8 atoms, 200 k-points, 1,600-point k-mesh for the density of states): 23 s on 16 vCPUs (AMD EPYC).", "Together these used 21 vCPU-minutes."]}}